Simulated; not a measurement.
{"fragment": "SiCl3I", "formula": "SiCl3I", "face": "MnP-type RhSi(011)", "about": "Part of a network of reactions for the thermal atomic layer deposition of RhSi on itself. The slab was cut from the crystal at rev-vdW-DF2's lattice (a = 5.570, b = 3.107, c = 6.393 Å), and is 7.0 Å thick, with its lowest 50% of atoms held and Si outermost. In rev-vdW-DF2 it had the lowest surface energy of 38 endings of 9 low-index faces that aren't polar, each in its smallest cell, at chemical potentials midway between those of the film's equilibria with its two neighbouring solids. In rev-vdW-DF2's tests of this slab with Cl, CO and an adatom, a finer k-mesh than the energies' moved an energy of adsorption by up to 0.02 eV (1.2%), and more held layers by 0.05 eV (3.8%), where the percentages are of those energies' mean size. The film is taken to be this form of the crystal, though it may grow in another, or be amorphous.", "method": "Plane-wave PAW DFT. rev-vdW-DF2 made the structures and vibrations, from starts that learned potentials proposed, and r²SCAN+rVV10, optB88-vdW and RPBE are single points on those structures. optB88-vdW is close kin to rev-vdW-DF2, so their agreement shows little, and RPBE has no dispersion, so it binds large fragments too weakly. A star marks what is adsorbed. Each fragment is alone in its cell on a clean face, where a film that grows is crowded and rough. Energies are electronic, with no zero-point energy unless they say so. The slab is Rh48Si48, with its lowest 48 atoms held, in a cell of 1.58 nm² by 25 Å, with a dipole correction. Its k-mesh is 2×2 shifted for structures and 2×2 shifted for energies, which are extrapolated from a Gaussian smearing of 0.2 eV. Each energy had a search for lower electronic states. rev-vdW-DF2's also tested for a magnet, and the other methods have spin only where it found one. Free molecules and solids were relaxed in rev-vdW-DF2 too, in cells and meshes of their own, and each method has one cutoff for them and the slab. Atoms count as bonded within 1.22 times the sum of their covalent radii plus 0.1 Å, and hollows of different stacking aren't told apart. Wavenumbers are with the slab held still, so by the reduced mass the stretch of a bond to one of its atoms is too low, by up to about half where that atom is much the lighter.", "search": "The learned potential PET-MAD relaxed 112 starts, which were made by bringing the free molecule down onto the face, so a form that lies behind a barrier isn't among them. It then tried 96 changes to the lowest. Another learned potential relaxed 144 more starts. DFT relaxed 5 of the proposed structures.", "known_errors": ["Against 9 binding energies of H, O and small molecules on Ru, Rh and Ir, derived from measurements, the mean absolute error was 0.33 eV (29% of the mean size) in rev-vdW-DF2, 0.49 (43%) in r²SCAN+rVV10, 0.33 (29%) in optB88-vdW and 0.29 (25%) in RPBE. In rev-vdW-DF2, all of them were too strong. RPBE's error is mostly that of NH₃ and two alkanes, which it binds too weakly or not at all. In rev-vdW-DF2, 7 differences between them of over 0.2 eV (0.61 on average) were 25% off, and 100% had the right sign. So rev-vdW-DF2 missed our pass mark (0.2 eV and 25%, with differences under 50% off and 85% right in sign). Trends between faces are barely tested. No measured case had a halogen, a precursor or a large ligand, or was on Mo or a compound.", "A random 75 early fragments were searched again, about three times as hard and from another seed. In rev-vdW-DF2 that found a state over 0.1 eV lower (3% of a mean formation energy) in 6 of them, by at most 0.8 eV. The larger ones among them had had about 50 to 65 starts on PET-MAD, where later ones have 112."], "adsorption_energy_eV": {"reaction": "SiCl3I(g) → SiCl3I*", "rev-vdW-DF2": -0.68, "r²SCAN+rVV10": -0.71, "optB88-vdW": -0.76, "RPBE": 0.25, "range": "1.01 eV, 168% of their mean size (0.08 eV without RPBE)", "signs": "differ, but only by RPBE's"}, "formation_energy_eV": {"reaction": "3 HCl(g) + SiH4(g) + HI(g) → SiCl3I* + 4 H2(g)", "rev-vdW-DF2": -3.68, "r²SCAN+rVV10": -3.85, "optB88-vdW": -3.85, "RPBE": -2.36, "range": "1.49 eV, 43% of their mean size (0.17 eV without RPBE)", "signs": "agree"}, "desorption": {"about": "Whole, by detailed balance with an ideal gas, assuming that every collision sticks with no barrier, on 15 sites a nm². It may react sooner. The adsorbate's atoms vibrate harmonically on a rigid slab, with imaginary modes and those under 50 cm⁻¹ raised to that, which understates the entropy of what is loosely bound.", "°C": [200, 300, 400], "rev-vdW-DF2_zero_point_change_on_adsorbing_eV": 0.01, "free_energy_of_adsorption_at_10_Pa_eV": {"rev-vdW-DF2": [0.6, 0.85, 1.09], "r²SCAN+rVV10": [0.56, 0.81, 1.06], "optB88-vdW": [0.51, 0.77, 1.01]}, "log10_rate_constant_per_s": {"rev-vdW-DF2": [10.1, 11.1, 11.8], "r²SCAN+rVV10": [9.7, 10.8, 11.5], "optB88-vdW": [9.2, 10.4, 11.2], "range": [0.9, 0.7, 0.6]}, "unbound_at_this_structure_or_too_weakly_bound_for_a_rate_in": ["RPBE"]}, "in_rev-vdW-DF2": {"bonded": "I to 1 Rh", "bonds_to_the_slab_Å": {"I5–Rh(s)": [2.89]}, "own_bonds_Å": {"Cl1–Si2": 2.05, "Si2–Cl3": 2.06, "Si2–Cl4": 2.04, "Si2–I5": 2.5}, "bader_charge_e": 0.0, "bader_charges_e": {"Cl1": -0.72, "Si2": 2.4, "Cl3": -0.72, "Cl4": -0.71, "I5": -0.25}, "work_function_eV": {"clean": 4.84, "with_it": 4.66}, "d_band_centre_of_the_bonded_atoms_when_clean_eV": -2.07, "largest_move_of_a_slab_atom_Å": 0.12, "wavenumbers_cm-1": "16 22 23 36 38 60 104 110 138 175 176 283 468 550 571", "poses_and_their_eV_above_it_on_the_structures_mesh": [["I to 1 Rh", 0.0], ["I to 1 Rh", 0.03], ["I to 1 Rh", 0.05]], "structure_Å": "Cl1 0.00 0.00 3.50; Si2 -1.82 -0.92 3.73; Cl3 -1.60 -2.90 3.22; Cl4 -2.40 -0.79 5.69; I5 -3.47 0.17 2.20; Rh(s) -2.40 -0.42 -0.42"}, "run_times": ["a search for a fragment's poses with the learned potential PET-MAD (101 atoms): 837 s on 16 vCPUs (Intel Xeon).", "relaxations with a learned potential, and not DFT (101 atoms): 24 s on one shared H100.", "rev-vdW-DF2 relaxation of a slab, 6 runs (96 to 101 atoms): 34 to 233 s each on 16 vCPUs (AMD EPYC, Intel Xeon).", "rev-vdW-DF2 single point on a slab, with a search for lower electronic states, 3 runs (96 to 101 atoms): 30 to 330 s each on 16 vCPUs (AMD EPYC, Intel Xeon).", "r²SCAN+rVV10 single point on a slab, with a search for lower electronic states, 2 runs (96 to 101 atoms): 125 to 138 s each on 16 vCPUs (AMD EPYC).", "optB88-vdW single point on a slab, with a search for lower electronic states, 2 runs (96 to 101 atoms): 26 to 39 s each on 16 vCPUs (AMD EPYC).", "RPBE single point on a slab, with a search for lower electronic states, 2 runs (96 to 101 atoms): 19 to 28 s each on 16 vCPUs (AMD EPYC).", "rev-vdW-DF2 force constants of an adsorbate by finite differences in the DFT code (101 atoms): 639 s on 16 vCPUs (AMD EPYC)."]}